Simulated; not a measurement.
{"formula": "Ta6Mn5Co", "space_group": "Immm", "property": "magnetic ground state among collinear orders", "method": {"name": "r²SCAN", "program": "dft", "known_error": "On metals of V to Ni other than oxides and halides in our tests, it told rightly whether a magnet has a net moment or is an antiferromagnet in 82 of 96, made strong magnets' net moments 14% too large on average, and gave moments to 13 of 22 that have no magnetic order. Its competing phases and elements may have used any of our builds. Put on one zero, their energies agreed within 0.13 meV per atom in nine of ten, but about one magnetic run in fifty ended in another state."}, "notes": ["The moments are spins alone, and a site's is that within a sphere whose radius is about 0.4 of its atom's shortest bond.", "A label such as Ta1 counts that element's sites, in the structure's order.", "The values with spin–orbit coupling rest on a further run, with no atom moved and the spins started along c. All the others leave it out.", "The polarisation is averaged over about 0.1 eV.", "Moments that are too large can reverse the polarisation's sign, as they do in iron.", "r²SCAN puts the magnetic metals Cr, Fe and Co too low in energy beside many of their compounds, so one that has been made can seem unstable, most of all where that element is among its competing phases.", "In our tests r²SCAN made most magnetic metals' net moments too large, a few by over half. A weak moment can be several times too large, and even a large one may not be real."], "caution": "Some of these results are doubtful; see the notes after them.", "values": {"magnetic_order": "ferromagnetic", "kind_of_order_is_decided_in_this_method": false, "net_moment_μB_per_formula_unit": 1.67, "magnetisation_T": 0.11, "site_moments_μB": {"Ta1": 0.03, "Mn1": 0.08, "Mn2": -0.05, "Mn3": 0.06, "Co": 1.58}, "spin_polarisation_at_fermi_level_percent": 8, "with_spin_orbit": {"sizes_of_spin_moments_μB": {"Co": 1.58}, "net_spin_moment_μB_per_formula_unit": 1.69}, "without_it_on_the_same_k_points": {"sizes_of_spin_moments_μB": {"Co": 1.57}, "net_spin_moment_μB_per_formula_unit": 1.62}, "list_of_orders": [{"order": "spins opposed in none of the Co–Co pairs at 4.31 Å, none at 6.10 Å and 2/3 at 7.47 Å", "energy_meV_per_magnetic_atom": -0.8}, {"order": "parallel spins", "energy_meV_per_magnetic_atom": 0}, {"order": "spins opposed in none of the Co–Co pairs at 4.31 Å, all at 6.10 Å and 2/3 at 7.47 Å", "energy_meV_per_magnetic_atom": 8.8}, {"order": "spins opposed in half of the Co–Co pairs at 4.31 Å, none at 6.10 Å and 2/3 at 7.47 Å", "energy_meV_per_magnetic_atom": 26}, {"order": "spins opposed in all of the Co–Co pairs at 4.31 Å, all at 6.10 Å and 1/3 at 7.47 Å", "energy_meV_per_magnetic_atom": 33}]}, "structure": {"cell": {"a": 4.313, "b": 6.096, "c": 12.937}, "sites": [["Ta", "4g", 0, 0.2485, 0], ["Ta", "8l", 0, 0.2505, 0.3328], ["Mn", "2b", 0, 0.5, 0.5], ["Mn", "4i", 0, 0, 0.1669], ["Mn", "4j", 0.5, 0, 0.3339], ["Co", "2c", 0.5, 0.5, 0]], "relaxed_in": "r²SCAN", "starting_structure": "a calculated one from the Alexandria database"}, "ground_state": {"method": "r²SCAN", "program": "dft", "energy_above_hull_meV_per_atom": 17}, "notes_on_the_results": {"notes": ["By their coarse meshes of k-points, the list's energies can be several meV off.", "The magnetic order is undecided, since the lowest states are too close to rank with confidence. One of them has opposed spins and no net moment, and the values are for another.", "No state is clearly lower than this one, of those found from 19 collinear starts. The list's distances and energies, per Co, are from rougher runs with fewer k-points, on the structure relaxed from parallel spins. With the full k-points, and relaxed only where that promised a gain, the best other state lies 1.3 meV per Co lower. That is so slight that parallel spins are shown by convention. The list leaves out further states, from +39 up."]}}